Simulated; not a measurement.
{"material": "amorphous Hf₆₀Al₁₆Zr₁₆Si₈ oxide", "nominal_atomic_percent": {"Al": 5.48, "Hf": 20.55, "O": 65.75, "Si": 2.74, "Zr": 5.48}, "how_its_cells_were_made": "The learned potential PET-MAD-S 1.6 cooled 6 melts of about 101 atoms (starting temperature 4200 to 4500 K) at 93 to 99 K/ps, with its pressure corrected to DFT's, to 45% of their starting temperature, and then to 300 K in a few ps. VASP, in r²SCAN+rVV10 without spin, then relaxed each glass's atoms and volume at 0 K. Springs kept the hot anions from pairing. So fast a quench leaves more disorder than a real glass has, and the composition may really crystallise or unmix.", "cell": "Number 6 of 6. One cell's values scatter about the glass's.", "atoms_in_the_cell": {"Al": 6, "Hf": 21, "O": 67, "Si": 2, "Zr": 6}, "structure": {"method": "A learned potential's quench, last relaxed in r²SCAN+rVV10 by our DFT code.", "cubic_cell_side_angstrom": 10.722, "positions_angstrom": {"Al": [[5.92, 8.72, 8.26], [8.11, 3.17, 2.11], [9.32, 9.81, 7.34], [6.26, 4.9, 8.77], [1.15, 10.27, 6.83], [2.48, 5.69, 1.88]], "Hf": [[10.36, 4.75, 4.41], [10.7, 3.67, 0.43], [3.05, 0.03, 4.49], [7.71, 6.67, 3.3], [6.06, 1.41, 4.11], [1.68, 2.61, 2.89], [3.94, 4.35, 4.22], [2.43, 1.19, 9.85], [8.87, 0.54, 10.69], [9.4, 1.39, 4.88], [8.01, 6.54, 10.45], [2.01, 7.52, 4.46], [7.03, 4.1, 5.13], [4.71, 6.18, 6.58], [1.6, 9.77, 1.61], [10.49, 6.81, 1.39], [0.41, 8.96, 9.48], [8.16, 6.69, 7.17], [9.39, 3.76, 7.88], [6.18, 1.49, 8.21], [6.73, 9.26, 5.33]], "O": [[10.62, 3.62, 2.63], [3.09, 8.98, 3.13], [5.78, 7.9, 6.64], [8.37, 10.19, 1.5], [1.75, 9.37, 5.32], [7.6, 0.31, 5.13], [5.6, 3.38, 3.6], [0.6, 4.05, 6.84], [9.93, 0.15, 3.49], [0.53, 2.23, 4.74], [9.29, 5.15, 0.61], [6.17, 2.42, 5.99], [5.98, 6.01, 2.29], [1.61, 10.57, 8.6], [6.04, 7.98, 3.92], [9.95, 5.97, 7.62], [6.66, 3.09, 1.13], [5.02, 10.47, 4.89], [9.79, 6.22, 3.19], [10.53, 8.79, 2.23], [2.91, 7.0, 6.24], [3.53, 4.33, 6.23], [3.31, 2.21, 4.37], [8.02, 4.54, 3.29], [2.69, 5.18, 8.66], [8.36, 8.73, 3.83], [0.56, 6.41, 5.32], [9.02, 3.49, 5.72], [6.33, 10.31, 7.53], [7.98, 2.36, 8.18], [10.55, 3.08, 9.28], [6.29, 5.4, 10.49], [10.17, 0.4, 6.51], [1.74, 4.28, 4.33], [5.44, 8.89, 1.02], [2.33, 0.8, 6.27], [1.54, 2.35, 0.78], [2.64, 2.64, 8.33], [1.88, 0.6, 2.94], [9.89, 7.55, 10.22], [3.12, 10.7, 0.59], [7.92, 2.11, 3.53], [9.29, 10.12, 9.06], [6.66, 5.18, 7.0], [5.52, 5.48, 4.9], [3.85, 3.72, 10.53], [7.27, 7.68, 8.87], [5.29, 0.81, 2.34], [1.16, 5.34, 0.71], [3.77, 6.44, 0.9], [8.25, 7.36, 1.5], [9.17, 2.31, 0.9], [3.22, 4.07, 2.27], [1.65, 7.44, 8.68], [6.92, 0.64, 10.08], [1.42, 6.9, 2.61], [4.46, 1.06, 9.46], [3.5, 6.31, 3.59], [0.11, 8.87, 7.41], [8.11, 5.08, 8.85], [5.19, 3.49, 8.43], [8.23, 6.06, 5.26], [0.31, 10.58, 0.23], [8.3, 8.65, 6.56], [1.81, 8.3, 0.25], [4.92, 6.15, 8.56], [4.45, 8.69, 9.18]], "Si": [[9.21, 9.61, 2.78], [3.61, 3.82, 8.94]], "Zr": [[1.25, 6.05, 7.27], [5.26, 4.36, 1.2], [2.05, 2.82, 6.14], [5.23, 0.07, 0.52], [4.76, 7.7, 2.42], [3.35, 7.15, 9.72]]}}, "density": {"method": "The volume that VASP's r²SCAN+rVV10 gave after the learned potential's quench.", "known_error": "It was 4% from the measured density (root mean square) in 45 oxide glasses and dense films.", "g_per_cm3": 7.53}, "thermal_conductivity": {"method": "Calculated by the harmonic theory of Allen and Feldman, in r²SCAN+rVV10 without spin, by our plane-wave PAW DFT code. That relaxed the cell's atoms again at its volume, to 0.003 eV/Å, and found its force constants by perturbation theory, at 500 eV and Γ. They were interpolated to 4×4×4 wavevectors, with the long-ranged forces of the Born charges. A mode's diffusivity sums its couplings to the others by the heat flux, and we gave that sum's delta function a Gaussian's standard deviation of 1.2 meV, which is four spacings of the lower half of the modes. The modes have Bose–Einstein statistics, and the structure is frozen at every temperature. Anharmonicity, the long free paths of sound waves, any electrons' heat and a film's interfaces are left out.", "known_error": "It usually reads low, and it failed its check on films. For about 55 bulk oxide glasses at room temperature, it gave a median 0.8 of the measured value, and 0.65 to 1.1 for eight in ten. About a quarter of those were measured as diffusivities, which we multiplied by our own heat capacities. For 19 oxide and nitride films the median was 0.8 too, but that range was 0.5 to 1.6, and it predicted the changes between one laboratory's films no better than assuming none. In–Zn and In–Ga–Zn oxides read 0.45 to 0.75, and no oxide of Hf or Zr could be checked. Other temperatures are nearly unchecked, and the cold values can be much lower still, as Si₃N₄'s was at 100 K.", "cautions": ["Some of these results are doubtful; see the notes after them."], "at_300_k_w_per_m_k": 0.87, "along_x_y_and_z_at_300_k_w_per_m_k": [0.851, 0.825, 0.933], "by_temperature_w_per_m_k": {"100 K": 0.417, "150 K": 0.58, "200 K": 0.706, "250 K": 0.8, "300 K": 0.87, "400 K": 0.959, "500 K": 1.01, "600 K": 1.04}, "notes_on_the_results": {"cautions": ["In this cell, some interpolated modes away from Γ are imaginary, and are left out."]}}, "dielectric_response": {"method": "Perturbation theory in r²SCAN+rVV10 by our DFT code, on a shifted 2×2×2 mesh, with the ions' part from the harmonic modes at Γ. One soft mode can dominate that part in a cell.", "known_error": "These weren't themselves checked against measurements. In 356 oxide cells both constants were a median 2% above those of a method in VASP, whose static constant erred by about 25% against measured oxides. That one was 1.6 to 1.8 times too high for five of nine films with much La or Zr, and only 0.4 to 0.6 of the four highest measured constants, those of Nb₂O₅, SrTa₂O₆, LaLuO₃ and a bismuth borate.", "electronic_dielectric_constant": 4.1, "static_dielectric_constant": 22.0, "mean_born_charges_e": {"Al": 3.05, "Hf": 4.93, "O": -2.38, "Si": 3.7, "Zr": 5.01}}, "run_times": ["r²SCAN+rVV10 relaxation, perturbation theory with a field and Allen–Feldman sums in our DFT code (102 atoms): 742 s on 16 vCPUs (AMD EPYC)."]}